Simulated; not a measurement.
{"formula": "SrCu4P2", "space_group": "P4_2/mnm", "property": "orbital make-up of the electronic states", "method": {"name": "r²SCAN, with Löwdin's projections of the states", "program": "our DFT code", "known_error": "In our tests on 61 crystals, our DFT code and VASP agreed within 0.05 eV on a centre and 1 point on a share nine times in ten, but another choice of orbitals often changes a share by 10 to 60% of itself, and typically moves a centre by 0.1 eV, or by 0.3 for an early metal's d and 0.7 for a metal's p."}, "notes": ["Our DFT code projects the states on free atoms' orbitals, made orthogonal by Löwdin's method, and our own script averages over energy, so counts and shares are approximate.", "A shell's centre is the mean energy of the middle 80% of its filled states, over all its element's atoms, and its marks are the means around their 10% and 90% points. Its count includes its share of the bonds, so a formally empty shell has one too.", "Energies are from the Fermi level, and states are counted down to −12 eV, or −17 for P 3p. A shell may have gaps between its marks, so its centre is a mean and needn't be a level. Weight in a distant band can pull a mark far out, and the centre too.", "Densities of states are of both spins, and are converged to about 5%, except beside narrow peaks and in dips. Those at the Fermi level are averaged over about 0.1 eV, so beside a steep edge they take in its tail.", "The rest of the states lies in shells that aren't named, such as most elements' outer s, or in no orbital, as between the atoms. Most metals' empty p shells aren't projected on, so their neighbours' counts and shares take in part of that weight.", "The empty d shell of Sr is projected on for the shares, and not for the counts.", "The d shell of Sr is wide enough to take in part of the neighbours' states, so its weight at the Fermi level can be too high."], "caution": "The crystal's structure or ground state is in some doubt; see the notes after the results.", "structure": {"cell": {"a": 7.429, "c": 3.808}, "sites": [["Sr", "2a", 0, 0, 0], ["Cu", "8i", 0.1609, 0.5827, 0], ["P", "4f", 0.2793, 0.2793, 0]], "relaxed_in": "r²SCAN", "starting_structure": "a calculated one from the Alexandria database"}, "values": {"filled_shells": {"Cu 3d": {"electrons_per_atom": 9.8, "centre_eV": -3.29, "lower_mark_eV": -4.6, "upper_mark_eV": -2.1}, "P 3p": {"electrons_per_atom": 4.4, "centre_eV": -3.74, "lower_mark_eV": -6.4, "upper_mark_eV": -0.9}}, "states_at_the_fermi_level_per_eV_per_atom": 0.19, "mean_states_per_eV_per_atom_in_ranges_from_the_fermi_level": {"−1.5 to 0 eV": 0.42, "−0.3 to 0 eV": 0.18, "0 to 0.3 eV": 0.19, "0 to 1.5 eV": 0.22}, "shares_at_the_fermi_level_percent": {"P 3p": 40, "Cu 3d": 29, "Sr 4d": 10, "the rest": 21}, "states_at_the_fermi_level_per_eV_per_atom_of_its_element": {"Sr 4d": 0.13, "Cu 3d": 0.094, "P 3p": 0.26}}, "ground_state": {"method": "r²SCAN", "program": "our DFT code", "energy_above_hull_meV_per_atom": 34, "magnetic_order": "none"}, "notes_on_the_results": {"notes": ["Within 1.5 eV of the Fermi level the density of states, per eV and atom and averaged over about 0.1 eV, is highest (0.67) at the lower end of that range. Within 1.5 eV of the Fermi level it is lowest (0.15) at +0.65 eV.", "The remaining notes are on the crystal's structure and ground state.", "Another structure of this formula, one from OQMD in space group R-3m, lies 21 meV per atom below the crystal."]}, "run_times": {"this_property": ["Our DFT code, r²SCAN single point with density of states, 2 runs (14 atoms, 225 k-points, 1,377-point k-mesh for the density of states): 34 to 50 s each on 16 vCPUs (Intel Xeon).", "Of these, the runs added for the analysis of the shells (methods run: r²SCAN) used 9.1 vCPU-minutes.", "Of these, the runs added for the analysis of the Fermi level (methods run: r²SCAN) used 13 vCPU-minutes.", "A calculation may also rest on runs that weren't added for it."]}}